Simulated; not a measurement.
{"formula": "NaPb2AcS4", "space_group": "I4/mmm", "property": "band gap", "method": {"name": "HSE06, without phonons or spin–orbit coupling, but for the values that name the coupling", "program": "dft", "known_error": "In our tests on 56 compounds of Tl, Pb or Bi, HSE06 without spin–orbit coupling missed the measured gap by 0.5 eV on average, and was usually too wide."}, "notes": ["The change that spin–orbit coupling makes to the gap is from HSE06 made self-consistent with it.", "The gap with the coupling is the one to compare with measurement.", "In our tests on 16 gaps under 4 eV, HSE06 with the coupling was 0.2 eV narrower than measured on average, and it can be 1 eV narrower in an ionic crystal.", "Coordinates of k are in the reciprocal axes of the conventional cell.", "The remaining notes are on the crystal's structure and ground state.", "The ground state's two gaps alone don't show whether spin–orbit coupling has inverted the bands."], "values": {"band_gap_eV": 1.34, "gap_type": "direct", "valence_top_at": "zone-boundary point k = (0.5, 0.5, 0)", "conduction_bottom_at": "zone-boundary point k = (0.5, 0.5, 0)", "least_direct_gap_eV": 1.34, "band_gap_with_spin_orbit_eV": 0.6, "least_direct_gap_with_spin_orbit_eV": 0.6}, "structure": {"cell": {"a": 5.952, "c": 11.929}, "sites": [["Na", "2a", 0, 0, 0], ["Pb", "4d", 0, 0.5, 0.25], ["Ac", "2b", 0, 0, 0.5], ["S", "4c", 0, 0.5, 0], ["S", "4e", 0, 0, 0.2502]], "relaxed_in": "r²SCAN+rVV10", "starting_structure": "a calculated one from the Alexandria database"}, "ground_state": {"method": "r²SCAN+rVV10", "program": "dft", "energy_above_hull_meV_per_atom": 0, "band_gap_eV": 1.12, "band_gap_with_spin_orbit_eV": 0.4, "magnetic_order": "none"}, "run_times": {"this_property": ["HSE06 single point with band energies (8 atoms, 75 k-points, bands at 4 k-points): 34 s on 16 vCPUs (Intel Xeon).", "HSE06+SOC single point with band energies (8 atoms, 75 k-points, bands at 1 k-point): 7.2 min on 32 vCPUs (Intel Xeon).", "Together these used 4.0 vCPU-hours."]}}